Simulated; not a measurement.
{"formula": "BaCuSF", "space_group": "P4/nmm", "property": "point defect", "of": {"defect": "Ba vacancy"}, "method": {"name": "r²SCAN supercell at one k-point, searched from several starting structures in PBEsol, corrected for its size, and set against HSE06's band edges", "program": "VASP 6.6.1, with our DFT code for the band edges and the permittivity, and pydefect 0.10.1 for the correction", "known_error": "This sort of defect wasn't checked systematically, but donors' levels deeper than 0.1 eV were 0.4 eV from measured ones on average, and anion vacancies' 0.6 eV; formation energies were 0.5 eV off for Schottky and Frenkel pairs, nearly all in halides, and a like calculation of neutral oxygen vacancies was 0.8 eV off."}, "notes": ["Charges from +2 to −2 were calculated, in a supercell of 64 atoms whose images lie 11.6 Å apart. There, at one mean-value k-point, away from Γ, VASP relaxed twelve defect structures with PBEsol, and then, with r²SCAN, the best at each charge that the defect held. A relaxation stops, often at its first step in the second functional, once it is predicted to gain under 4 meV more in the first or 8 meV in the second, and that gain is counted. One that runs out of steps may have up to 50 meV left. The size correction (after Kumagai and Oba) uses a static permittivity of 12.2 to 14.0 by axis.", "The remaining notes are on the crystal's structure and ground state.", "r²SCAN puts Cu's and Ag's filled d levels too high, so such a compound's gap is typically 0.6 to 1.1 eV too narrow, and can close."], "caution": "Some of these results are doubtful; see the notes after them.", "structure": {"origin_choice": 2, "cell": {"a": 4.092, "c": 9.071}, "sites": [["Ba", "2c", 0.25, 0.25, 0.3209], ["Cu", "2a", 0.75, 0.25, 0], ["S", "2c", 0.25, 0.25, 0.8568], ["F", "2b", 0.75, 0.25, 0.5]], "relaxed_in": "r²SCAN", "starting_structure": "a calculated one from the Materials Project"}, "values": {"stable_charges": null, "transition_levels": null, "formation_energy_with_fermi_level_at_valence_band_top_eV": null, "formation_energy_with_fermi_level_in_mid_gap_eV": null}, "ground_state": {"method": "r²SCAN", "program": "our DFT code", "energy_above_hull_meV_per_atom": 0, "magnetic_order": "none"}, "notes_on_the_results": {"notes": ["The band edges are HSE06's, by our DFT code, 2.8 eV apart. Aligned by the mean electrostatic potential, HSE06's valence-band top lies 0.70 eV below r²SCAN's, and its conduction-band bottom 0.18 eV above r²SCAN's, whose gap is 1.87 eV with the supercell's settings. Unless it is said below, a deep level stays put while those edges move, so its depth changes by that edge's shift.", "The defect's levels aren't settled, since at a charge of 0 a run didn't finish or didn't settle.", "The study goes on without counting those runs of the defect, so none of the numbers below is settled. That leaves no calculated state at a charge of 0, though one there may be stable. It may lie far lower, so any formation energy below may be far too high, and any charge beyond those that were calculated is a guess. As the Fermi level rises through the gap, the defect's charge goes from 0 to −1, then −2. (0/−1) isn't settled: at a charge of 0, a state that holds its hole may be missing. (−1/−2) isn't settled: at a charge of −1, no state was found that holds its hole, but with a calculated band mass of 1.5 free-electron masses that would be bound too tightly for a hydrogen-like model. It isn't known whether the defect can turn positive.", "At a charge of −2, its 4 nearest F (at first 2.61 Å away) move about 0.15 Å outwards.", "Formation energy, not settled: 0.03 eV with the Fermi level in mid-gap (2.42 eV or less at the valence-band top and −2.73 eV at the conduction-band bottom), under the conditions of growth that favour the defect most, with a chemical potential, counted from the element at 0 K, of −4.37 eV for Ba, in equilibrium with solid BaF₂ from the Materials Project and solid BaCu₃S₃ from Alexandria. Under the conditions that favour it least, it costs 0.37 eV more. Where the energy is below zero, the defect would form until it had moved the Fermi level.", "At a charge of 0 at least one starting structure didn't settle, or rearranged the whole cell, and is left out. At a charge of 0 or above, the vacancy's holes can bond the anions around it in many ways. So further starting structures brought those anions together, or moved one towards the empty site. The most promising new structures, if any, were also relaxed in r²SCAN, and count where it finds them clearly lower. A still lower one isn't ruled out.", "These further numbers aren't settled. With a calculated band mass of 1.5 free-electron masses, a hydrogen-like model would bind the hole at a charge of −1 by roughly 0.47 eV, though it doesn't hold for so tight an orbit."]}, "run_times": {"this_property": ["Our DFT code, r²SCAN single point (8 atoms, 64 k-points): 16 s on 4 vCPUs (AMD EPYC 7R43).", "Our DFT code, HSE06 single point (8 atoms, 64 k-points): 10 s on 16 vCPUs (AMD EPYC).", "Our DFT code, r²SCAN single point with band energies (8 atoms, 128 k-points, bands at 4 k-points): 4 s on 4 vCPUs (AMD EPYC 9R45).", "Our DFT code, r²SCAN DFPT Γ-point phonons, permittivity and Born charges with their ground state (8 atoms, 100 k-points, further k-points of its own for the field's response): 63 s on 4 vCPUs (Intel Xeon 6975P-C).", "pydefect, finite-size charge corrections, 6 runs: 2 to 3 s each on 4 vCPUs (AMD EPYC), summing to 13 s.", "Its runs, timed or not, include those on the perfect crystal, and any on an element, but not those behind its hull of competing phases."]}}